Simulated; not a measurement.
{"formula": "Ra3CaSn2O6", "space_group": "P-3m1", "property": "spin–orbit splittings at the band edges", "method": {"name": "r²SCAN with spin–orbit coupling", "program": "dft", "known_error": "In our tests on 11 semiconductors with no atom heavier than tellurium, r²SCAN's split-off energies were typically 5% under the measured ones (in Carrier and Wei, arXiv:cond-mat/0403409), while its gaps are usually too narrow, and its spin splittings have had only one test against measurement (Sakano et al., arXiv:1205.3005)."}, "notes": ["The bands, and so the gap, were made self-consistent with spin–orbit coupling, with no atom moved.", "The crystal has an inversion, which with time reversal keeps every level twofold, so no band's spins are split.", "The remaining notes are on the crystal's structure and ground state.", "Nearly all the compounds of Ra from which the hull is built are copies of like elements' compounds, so a missing competing phase is likelier than usual.", "The gap in r²SCAN is typically 20 to 30% too narrow, by our tests."], "structure": {"cell": {"a": 6.192, "c": 7.288}, "sites": [["Ra", "1a", 0, 0, 0], ["Ra", "2d", "1/3", "2/3", 0.3689], ["Ca", "1b", 0, 0, 0.5], ["Sn", "2d", "1/3", "2/3", 0.8415], ["O", "6i", 0.1731, 0.8269, 0.6925]], "relaxed_in": "r²SCAN", "starting_structure": "a guess, made by putting other elements into another crystal's structure, with its cell estimated from like compounds, by learned potentials and a fit to DFT's volumes"}, "values": {"r²SCAN_gap_without_the_coupling_eV": 2.14, "r²SCAN_gap_with_the_coupling_eV": 2.14, "valence_top_at": "Γ", "conduction_bottom_at": "K", "valence_spin_splitting_meV": 0, "valence_spin_splitting_coefficient_α_eV_Å": 0, "conduction_spin_splitting_meV": 0, "conduction_spin_splitting_coefficient_α_eV_Å": 0}, "ground_state": {"method": "r²SCAN", "program": "dft", "energy_above_hull_meV_per_atom": 0, "magnetic_order": "none"}, "notes_on_the_results": {"notes": ["Without the coupling, neither edge is a threefold level that lies clear of the other bands, so no split-off energy is given."]}, "run_times": {"this_property": ["r²SCAN+SOC single point with band energies (12 atoms, 4×4×4 k-mesh, with a search for the band edges over many further k-points): 4.4 min on 16 vCPUs (Intel Xeon)."]}}